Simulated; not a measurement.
{"formula": "Y4RuCl4", "space_group": "C2/c", "property": "refractive index and optical absorption", "method": {"name": "r²SCAN+rVV10 by independent particles, moved to HSE06's gap, without excitons, local fields, phonons or spin–orbit coupling", "program": "dft", "known_error": "In our tests on 54 crystals with direct gaps over 1.2 eV, it missed the refractive index measured below the gap by 3% on average, while Abbe numbers were about a quarter too high, and absorption near the edge was often only half the measured."}, "notes": ["The onsets share the error of HSE06's gap. In our tests on 13 compounds of Ru, Rh or Os without moments, to which it gave under 2.3 eV, HSE06's gap was always wider than the measured one, by 0.35 eV on average.", "Coordinates of k are in the reciprocal axes of the conventional cell."], "caution": "The crystal's structure or ground state is in some doubt; see the notes after the results.", "values": {"refractive_index_at_long_wavelengths": 3.01, "electronic_permittivity": 9.04, "refractive_index_at_589_nm": 3.32, "refractive_index_at_589_nm_by_polarisation": {"along b": 2.88, "at 20° from a": 3.04, "at 20° from c": 3.95}, "birefringence_at_long_wavelengths": 0.152, "birefringence_at_589_nm": 1.074, "abbe_number": null, "onset_of_direct_absorption_at_1_per_μm_eV": 1.29, "onset_above_band_gap_eV": 0.21, "onset_of_direct_absorption_at_10_per_μm_eV": 1.56, "direct_absorption_at_589_nm_per_μm": 32, "efficiency_of_an_ideal_solar_cell_0.5_μm_thick_by_direct_absorption_percent": 27.0}, "structure": {"cell": {"a": 12.063, "b": 11.884, "c": 6.5, "beta": 90.32}, "sites": [["Y", "8f", 0.077, 0.1845, 0.4884], ["Y", "8f", 0.1822, 0.0773, 0.0087], ["Ru", "4e", 0, 0.9919, 0.25], ["Cl", "8f", 0.1209, 0.3035, 0.1038], ["Cl", "8f", 0.1956, 0.3845, 0.6035]], "relaxed_in": "r²SCAN+rVV10", "starting_structure": "a guess, made by putting other elements into another crystal's structure, and relaxing or resizing it with learned potentials"}, "ground_state": {"method": "r²SCAN+rVV10", "program": "dft", "energy_above_hull_meV_per_atom": 0, "magnetic_order": "none"}, "notes_on_the_results": {"notes": ["Every transition is moved up by 0.40 eV, which makes the least direct gap 1.11 eV, as in HSE06. The band gap in HSE06 is 1.08 eV, and without phonons nothing is absorbed between the two.", "The transition across r²SCAN+rVV10's least direct gap, at the zone-boundary point k = (0.5, 0.5, 0), is forbidden or nearly so: its Kane energy 2|p|²/m is under 0.01 eV. The first transition at that point whose mean Kane energy is 1 eV or more lies 0.78 eV higher.", "Some polarisation reaches 1 per μm at 1.27 eV, and at 1.35 eV all of them do, a spread of 0.08 eV. The first polarisation lies along b and the last at 24° from c, 90° apart.", "Up to 8 eV, the mean ε₂, smoothed by 0.1 eV, has peaks of 10 at 2.2 eV, 8.9 at 3.8 eV and 3.6 at 7.0 eV.", "Light of 589 nm lies above the direct gap, so the index there is the real part of a complex one, which we haven't tested and which can change fast with the wavelength. The mean index doesn't rise from 656 nm to 486, where it is 3.69 and 2.44, so it has no Abbe number.", "Sunlight (AM1.5G) offers 44.5 mA/cm² above the band gap of 1.08 eV, of which a film 500 nm thick on a mirror, with no reflection at its front, absorbs 37.2. With only the radiative loss of a perfect absorber with that gap, a film's efficiency would be 27.0%.", "The remaining notes are on the crystal's structure and ground state.", "At its size, the gap in r²SCAN+rVV10 is typically 20 to 40% too narrow, by our tests, and can be under half the real one."]}, "run_times": {"this_property": ["HSE06 single point with band energies (18 atoms, 45 k-points, bands at 8 k-points): 44 s on 32 vCPUs (Intel Xeon).", "HSE06 single point (18 atoms, 45 k-points): 30 s on 32 vCPUs (Intel Xeon).", "r²SCAN+rVV10 single point with independent-particle optics (18 atoms, 75 k-points, 223 bands, k·p interpolation between the k-points): 50 s on 16 vCPUs (Intel Xeon).", "r²SCAN+rVV10 single point with independent-particle optics (18 atoms, 75 k-points, 1 k-point for the optics, 78 empty bands): 25 s on 16 vCPUs (Intel Xeon).", "Together these used 59 vCPU-minutes."]}}